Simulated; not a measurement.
{"title": "Dissociative adsorption, on bare Ag(111): N₂H₄ dissociates at a bond to H", "sort": "dissociative adsorption", "process": "Steps of this sort occur in chemical vapour and atomic layer deposition. These molecules and this surface are one of many combinations that were calculated for comparison, and need not be a working process.", "equation": "N₂H₄ → NHNH₂* + H*", "notation": "A star marks what is bound to the surface.", "surface": "bare Ag(111)", "molecules": ["N₂H₄, hydrazine"], "series": [{"series": "on several surfaces: N₂H₄ dissociates at a bond to H", "what_changes": "the surface", "here": "bare Ag(111)"}, {"series": "on bare Ag(111): HY dissociates at a bond to H", "what_changes": "the molecule HY", "here": "N₂H₄"}], "method": {"slab": "The slab was cut from the bulk crystal, with 4 atomic layers. The lowest 2 are held at the bulk's places. The cell has r²SCAN+rVV10's own lattice constants. For this record DFT relaxed all but the 32 held atoms of the slab's 64 (Ag₆₄), in a periodic cell of 11.53 by 11.53 Å at 120° (1.15 nm²) that is 25 Å high.", "dft": "Plane-wave PAW DFT in our DFT code, with a cutoff of 510 eV (around which the plane waves fade out), a 4×4 mesh of k-points shifted from Γ by 0.5 and 0.5 of a step, Gaussian smearing of 0.2 eV and a dipole correction. Each gas is one molecule in a box, at the same cutoff. Structures were converged on r²SCAN+rVV10's own forces, to 0.03 eV/Å unless a doubt says otherwise, by our optimiser, in which a learned potential only chooses the next point. Each energy is then a single point with a search for lower electronic states, magnetic ones included. The values in rev-vdW-DF2 and RPBE are such single points on r²SCAN+rVV10's structures, and not those methods' own minima or saddles. RPBE has no dispersion term, so can put a state that dispersion binds, as it does a large adsorbed molecule, far too high.", "search": "Paths were searched with the potential PET-MAD (PET-MAD-S 1.6, learned from r²SCAN without spin), with D3(BJ) added. From 2 choices of reacting atoms it relaxed 219 poses with the bonds half made, tried to climb from 31 of them to saddles, and drove the bonds from 20 other starts, and found 20 paths, repeats included. The choices were of these sorts: over one Ag atom; with the molecule's H brought to an Ag atom bonded to nine Ag, and its N to an Ag atom bonded to nine Ag. A second learned potential made 146 further searches for saddles and relaxed 200 poses of the adsorbed gas. The path that is given began as the second potential's proposal. 5 of the lowest paths were then tried in DFT. The record gives one that runs downhill from the gas if there is one, and otherwise the lowest, preferring those without side reactions. Each saddle has a negative curvature in DFT, and was followed down on both sides. A lower path, or another reaction altogether, may exist. Any barrier between the gas and the path's start wasn't searched for in DFT.", "zero_point_terms": "They are harmonic, from the vibrations of 7 atoms at and around the reacting bonds, with all the others held. Each is for r²SCAN+rVV10's own states, and needn't suit a method whose value is between others.", "warnings": "The optimiser's points go through the program's interface for dynamics, which can warn of a trajectory's energy whenever the search jumps to an unrelated structure. A real change of electronic state at a given structure shows against its single point, and is then listed as a doubt."}, "known_errors": ["This sort of step missed our check against measurements. Against 10 barriers from the gas to the dissociation of H₂, CH₄ and NH₃ on elemental metals, derived from experiments, r²SCAN+rVV10 was off by 0.34 eV on average (55% of their mean size), and too low in 9. Of 24 differences over 0.3 eV between those cases, r²SCAN+rVV10 had the right sign in 24, and was off by 0.26 eV (35%) on average. Most of the references are for a rigid face, where ours relaxes. That of H₂ on Ru is on the way in from the gas, where ours is a later saddle. No precursor was checked.", "In 97 random steps of this kind, searched with one potential, a second search with twice the tries found a path more than 0.1 eV lower, or one with no barrier, in 16, where barriers averaged 0.9 eV. Three slower ones hadn't ended, and neither search can find a mechanism that wasn't among its routes.", "On our structures, mostly of non-metals, VASP's single points repeated 133 of r²SCAN+rVV10's barriers to 0.008 eV on average (1% of their mean size), and 159 reaction energies to 0.012 eV (1%). A finer k-mesh moved such values by under 0.01 eV on average (under 1%), and by 0.17 eV at most.", "Energies are electronic ones, extrapolated to no smearing, with no zero-point, thermal or entropy terms and no spin–orbit coupling. They hold for this slab and coverage, and the slab's size wasn't varied for this case."], "reacting_bonds": {"site_and_mechanism": "over one Ag atom", "bonds_to_break": ["H67–N65"], "pairs_that_the_search_drew_together": ["H67–Ag53", "N65–Ag53"]}, "outcome": "One saddle was found on the path.", "values": [{"quantity": "barrier", "definition": "The energy of the saddle less that of the path's start.", "eV": {"r²SCAN+rVV10": 1.77, "rev-vdW-DF2": 1.69, "RPBE": 1.79}, "agreement": "The slab's 2 methods with dispersion span 0.08 eV, or 5% of r²SCAN+rVV10's value.", "zero_point_term_to_add_eV": {"r²SCAN+rVV10": -0.28}}, {"quantity": "saddle's energy from the gas", "definition": "The energy of the saddle less that of the reactants apart. It's negative where the saddle lies below the gas's level.", "eV": {"r²SCAN+rVV10": 1.07, "rev-vdW-DF2": 1.11, "RPBE": 1.76}, "agreement": "The slab's 2 methods with dispersion agree on the sign, and span 0.04 eV, or 4% of r²SCAN+rVV10's value. RPBE, without dispersion, has the same sign as r²SCAN+rVV10.", "zero_point_term_to_add_eV": {"r²SCAN+rVV10": -0.24}}, {"quantity": "reverse barrier", "definition": "The energy of the saddle less that of the path's end.", "eV": {"r²SCAN+rVV10": 0.44, "rev-vdW-DF2": 0.28, "RPBE": 0.14}, "agreement": "The slab's 2 methods with dispersion span 0.16 eV, or 36% of r²SCAN+rVV10's value.", "zero_point_term_to_add_eV": {"r²SCAN+rVV10": -0.05}}, {"quantity": "adsorption energy", "definition": "The energy of the path's start less that of the reactants apart. It's negative where the gas binds, before it reacts. Only places near the reacting sites were searched.", "eV": {"r²SCAN+rVV10": -0.71, "rev-vdW-DF2": -0.58, "RPBE": -0.03}, "agreement": "The slab's 2 methods with dispersion agree on the sign, and span 0.13 eV, or 18% of r²SCAN+rVV10's value.", "zero_point_term_to_add_eV": {"r²SCAN+rVV10": 0.05}}, {"quantity": "reaction energy", "definition": "The energy of the path's end less that of the reactants apart. It's negative where the step releases energy. The product is the minimum in which this path ends, and may not be the lowest.", "eV": {"r²SCAN+rVV10": 0.62, "rev-vdW-DF2": 0.83, "RPBE": 1.62}, "agreement": "The slab's 2 methods with dispersion agree on the sign, and span 0.21 eV, or 34% of r²SCAN+rVV10's value. RPBE, without dispersion, has the same sign as r²SCAN+rVV10.", "zero_point_term_to_add_eV": {"r²SCAN+rVV10": -0.18}}, {"quantity": "reaction energy to the lowest product found", "definition": "The same equation's energy, to the lowest product of a separate search over sites and conformers, which a learned potential proposed and DFT relaxed. No path to that product was calculated. This case's series take this value. Its route or site, before it relaxed: over one Ag atom. In it N65 is bonded to H68, N66, Ag54 and Ag53; H67 is bonded to Ag57, Ag56 and Ag53.", "eV": {"r²SCAN+rVV10": 0.2, "rev-vdW-DF2": 0.46, "RPBE": 1.4}, "agreement": "The slab's 2 methods with dispersion agree on the sign, and span 0.26 eV, or 130% of r²SCAN+rVV10's value. RPBE, without dispersion, has the same sign as r²SCAN+rVV10."}], "rate_constants": {"about": "log₁₀ of rates in s⁻¹ over one saddle at one site, by harmonic transition-state theory. Each takes its method's energies, and r²SCAN+rVV10's quantum vibrations of the atoms that the zero-point terms cover, with those under 50 cm⁻¹ raised to that. The spread is that of the methods with dispersion. It isn't the whole error, since tunnelling, other paths, anharmonic motion and the other atoms' entropy are left out. None is given where a barrier is too low for the theory, or from a molecule that the method binds by under 3kT. They haven't been checked against measurements, and aren't rates of growth or etching.", "tables": [{"of": "From the gas over the saddle. It's for a free site and an ideal gas at 1 Torr, and holds while adsorbed molecules mostly desorb again. None is given where they would mostly fill the site.", "rates": [{"celsius": 100, "log10_per_second": {"r²SCAN+rVV10": -9.0, "rev-vdW-DF2": -9.6, "RPBE": -18.4}, "spread_in_decades": 0.6}, {"celsius": 200, "log10_per_second": {"r²SCAN+rVV10": -6.5, "rev-vdW-DF2": -6.9, "RPBE": -13.9}, "spread_in_decades": 0.4}, {"celsius": 300, "log10_per_second": {"r²SCAN+rVV10": -4.7, "rev-vdW-DF2": -5.1, "RPBE": -10.8}, "spread_in_decades": 0.4}, {"celsius": 400, "log10_per_second": {"r²SCAN+rVV10": -3.5, "rev-vdW-DF2": -3.8, "RPBE": -8.7}, "spread_in_decades": 0.3}]}, {"of": "From the path's start over the saddle. The molecule can desorb instead, so this doesn't rank gases by how readily they react.", "rates": [{"celsius": 100, "log10_per_second": {"r²SCAN+rVV10": -7.5, "rev-vdW-DF2": -6.4, "RPBE": null}, "spread_in_decades": 1.1}, {"celsius": 200, "log10_per_second": {"r²SCAN+rVV10": -3.1, "rev-vdW-DF2": -2.3, "RPBE": null}, "spread_in_decades": 0.8}, {"celsius": 300, "log10_per_second": {"r²SCAN+rVV10": -0.3, "rev-vdW-DF2": 0.5, "RPBE": null}, "spread_in_decades": 0.8}, {"celsius": 400, "log10_per_second": {"r²SCAN+rVV10": 1.8, "rev-vdW-DF2": 2.4, "RPBE": null}, "spread_in_decades": 0.6}]}, {"of": "Backwards from the path's end over the saddle.", "rates": [{"celsius": 100, "log10_per_second": {"r²SCAN+rVV10": 7.9, "rev-vdW-DF2": 10.1, "RPBE": null}, "spread_in_decades": 2.2}, {"celsius": 200, "log10_per_second": {"r²SCAN+rVV10": 9.2, "rev-vdW-DF2": 10.9, "RPBE": null}, "spread_in_decades": 1.7}, {"celsius": 300, "log10_per_second": {"r²SCAN+rVV10": 10.0, "rev-vdW-DF2": 11.4, "RPBE": null}, "spread_in_decades": 1.4}, {"celsius": 400, "log10_per_second": {"r²SCAN+rVV10": 10.5, "rev-vdW-DF2": 11.7, "RPBE": null}, "spread_in_decades": 1.2}]}]}, "states": {"about": "All of these are r²SCAN+rVV10's, unless a key names another method. An atom's number is its place in the cell, and a bonded neighbour is any atom within about 1.3 times the sum of the covalent radii, which at a saddle can be a mere contact. Energies count from the surface before the step, with any arriving gas far away. An imaginary wavenumber is from DFT's curvature along a direction that the optimiser's model gave, so its size is a lower limit. Stiff vibrations are the harmonic ones above 1300 cm⁻¹, of the atoms around the reacting bonds alone. Atoms' moments are Hirshfeld's. Where a molecule has no bound empty level, its LUMO is a state of its box. A d band's centre is taken from 10 eV below the Fermi level to 5 eV above. The dipole is the whole cell's, and is positive where its positive end is on top.", "in_order": [{"state": "the surface before the step", "is": "a minimum", "bonded_neighbours_Å": {"Ag53": "9 Ag at 2.87 to 2.88"}, "bader_charges_e": {"Ag53": -0.02}, "work_function_eV": 4.51, "d_band_centres_from_the_fermi_level_eV": {"Ag53": -4.42}, "dipole_e_Å": 0.0}, {"state": "the arriving gas", "is": "a molecule of N₂H₄", "lengths_Å": {"H67–N65": 1.02}, "stiff_vibrations_per_cm": [1305, 1338, 1673, 1686, 3441, 3453, 3547, 3556], "bonded_neighbours_Å": {"N65": "H68 1.01, H67 1.02, N66 1.43", "H67": "N65 1.02"}, "bader_charges_e": {"N65": -0.69, "H67": 0.33}, "homo_lumo_gap_eV": {"r²SCAN+rVV10": 5.77}}, {"state": "the path's start", "is": "a minimum", "energy_eV": -0.71, "lengths_Å": {"H67–N65": 1.02, "H67–Ag53": 2.83, "N65–Ag53": 2.39}, "stiff_vibrations_per_cm": [1340, 1650, 1669, 3394, 3410, 3503, 3524], "bonded_neighbours_Å": {"Ag53": "N65 2.39, 9 Ag at 2.89 to 2.91", "N65": "H68 1.01, H67 1.02, N66 1.43, Ag53 2.39", "H67": "N65 1.02"}, "bader_charges_e": {"Ag53": 0.11, "N65": -0.71, "H67": 0.36, "sum over the atoms from the gas": 0.06}, "work_function_eV": 3.84, "dipole_e_Å": 0.42}, {"state": "the saddle", "is": "a saddle", "energy_eV": 1.07, "lengths_Å": {"H67–N65": 1.8, "H67–Ag53": 2.19, "N65–Ag53": 2.38}, "imaginary_wavenumber_per_cm": 1073, "stiff_vibrations_per_cm": [1455, 1651, 3399, 3455, 3522], "bonded_neighbours_Å": {"Ag53": "N65 2.38, 9 Ag at 2.85 to 2.97", "N65": "H68 1.02, N66 1.35, Ag53 2.38", "H67": "Ag56 1.93, Ag57 1.95"}, "bader_charges_e": {"Ag53": 0.17, "N65": -0.51, "H67": -0.12, "sum over the atoms from the gas": -0.12}, "moments_muB": {"cell": 0.52, "Ag53": 0.01, "N65": 0.35, "H67": -0.02}, "work_function_eV": 3.97, "dipole_e_Å": 0.34, "other_bonds_since_the_reactants": "Ag56–H67 and Ag57–H67 formed"}, {"state": "the path's end", "is": "a minimum", "energy_eV": 0.62, "lengths_Å": {"H67–N65": 3.38, "H67–Ag53": 1.96, "N65–Ag53": 2.28}, "stiff_vibrations_per_cm": [1381, 1639, 3400, 3468, 3485], "bonded_neighbours_Å": {"Ag53": "H67 1.96, N65 2.28, 9 Ag at 2.88 to 3.01", "N65": "H68 1.01, N66 1.44, Ag49 2.20, Ag53 2.28", "H67": "Ag57 1.88, Ag56 1.89, Ag53 1.96"}, "bader_charges_e": {"Ag53": 0.21, "N65": -0.75, "H67": -0.23, "sum over the atoms from the gas": -0.61}, "work_function_eV": 4.6, "dipole_e_Å": -0.04, "other_bonds_since_the_reactants": "Ag49–N65, Ag56–H67 and Ag57–H67 formed"}]}, "structures": {"about": "Positions in Å of the reacting groups and the atoms that hold them, with the vacuum along +z. The slab is periodic in its plane, so two bonded atoms may be printed a cell apart. The minima and saddles are r²SCAN+rVV10's.", "the path's start": "Ag49 -0.03 6.66 13.03; Ag53 2.87 6.66 13.09; Ag56 4.33 4.15 13.03; Ag57 5.78 6.66 13.02; N65 3.01 6.67 15.48; N66 2.76 7.95 16.09; H67 3.94 6.31 15.69; H68 2.33 6.01 15.84; H69 3.29 8.05 16.94; H70 3.09 8.66 15.43", "the saddle": "Ag49 -0.04 6.66 13.03; Ag53 2.82 6.68 13.10; Ag56 4.35 4.16 13.08; Ag57 5.79 6.65 13.06; N65 3.36 6.44 15.40; N66 3.95 7.40 16.14; H67 4.47 5.74 14.18; H68 3.41 5.56 15.91; H69 4.80 7.16 16.63; H70 4.03 8.28 15.63", "the path's end": "Ag49 -0.08 6.67 13.10; Ag53 2.90 6.68 13.20; Ag56 4.32 4.14 13.09; Ag57 5.79 6.67 13.09; N65 1.30 6.81 14.81; N66 1.28 7.92 15.72; H67 4.43 5.78 14.04; H68 1.35 5.98 15.40; H69 2.16 8.42 15.70; H70 0.54 8.57 15.46"}, "run_times": ["search for the step's paths with the learned potential PET-MAD and D3(BJ) (70 atoms): 1,830 s on 16 vCPUs (AMD EPYC).", "first guesses at the step's saddles with the learned potential PET-MAD and D3(BJ) (70 atoms): 232 s on 16 vCPUs (AMD EPYC).", "searches for saddles and their ends with a learned potential, and not DFT, 3 runs (70 atoms): 42 to 208 s each on one shared H100.", "turning groups about their bonds, with no energies: 2 s on 4 vCPUs (AMD EPYC).", "relaxations with a learned potential, and not DFT, 2 runs (70 atoms): 20 to 26 s each on one shared H100.", "checks of the proposed structures with the learned potential PET-MAD and D3(BJ), 2 runs (70 atoms): 24 to 175 s each on 8 vCPUs (AMD EPYC).", "r²SCAN+rVV10 relaxation in our DFT code, with the learned potential PET-MAD choosing the steps, 8 runs (64 to 70 atoms): 137 to 369 s each on 16 vCPUs (AMD EPYC, Intel Xeon).", "r²SCAN+rVV10 single point in our DFT code, with a search for lower electronic states, 11 runs (64 to 70 atoms): 525 to 2,178 s each on 16 vCPUs (AMD EPYC, Intel Xeon, Intel Xeon 6975P-C).", "r²SCAN+rVV10 relaxation of a molecule in our DFT code, with the learned potential PET-MAD choosing the steps (6 atoms): 12 s on 8 vCPUs (AMD EPYC).", "r²SCAN+rVV10 single point of a molecule in our DFT code, with a search for lower electronic states (6 atoms): 12 s on 8 vCPUs (AMD EPYC).", "r²SCAN+rVV10 search for saddles and their ends in our DFT code, with the learned potential PET-MAD choosing the steps (70 atoms): 6,736 s on 16 vCPUs (Intel Xeon).", "r²SCAN+rVV10 search for saddles and their ends in our DFT code, with the learned potential PET-MAD choosing the steps (70 atoms): 6,297 s on 32 vCPUs (AMD EPYC).", "r²SCAN+rVV10 single point in our DFT code, with a search for lower electronic states, 3 runs (70 atoms): 300 to 679 s each on 32 vCPUs (AMD EPYC, Intel Xeon).", "search for the lowest product with the learned potential PET-MAD and D3(BJ) (70 atoms): 368 s on 16 vCPUs (AMD EPYC).", "rev-vdW-DF2 single point in our DFT code, with a search for lower electronic states, 2 runs (64 to 70 atoms): 614 to 1,574 s each on 16 vCPUs (Intel Xeon).", "RPBE single point in our DFT code, with a search for lower electronic states, 2 runs (64 to 70 atoms): 265 to 426 s each on 16 vCPUs (AMD EPYC, Intel Xeon).", "rev-vdW-DF2 single point of a molecule in our DFT code, with a search for lower electronic states (6 atoms): 9 s on 8 vCPUs (AMD EPYC).", "RPBE single point of a molecule in our DFT code, with a search for lower electronic states (6 atoms): 5 s on 8 vCPUs (AMD EPYC).", "rev-vdW-DF2 single points on 3 structures in our DFT code, with a search for lower electronic states (70 atoms): 848 s on 32 vCPUs (Intel Xeon).", "RPBE single points on 3 structures in our DFT code, with a search for lower electronic states (70 atoms): 3,217 s on 32 vCPUs (Intel Xeon).", "r²SCAN+rVV10 force constants by finite differences in our DFT code, 3 runs (64 to 70 atoms): 374 to 3,706 s each on 16 vCPUs (AMD EPYC, Intel Xeon).", "r²SCAN+rVV10 force constants by finite differences in our DFT code (6 atoms): 61 s on 8 vCPUs (AMD EPYC).", "r²SCAN+rVV10 force constants by finite differences in our DFT code (70 atoms): 7,430 s on 32 vCPUs (Intel Xeon)."]}